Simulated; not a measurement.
{"formula": "TaNbMoCr", "space_group": "F-43m", "property": "optical response and colour of a metal", "method": {"name": "r²SCAN", "program": "dft", "known_error": "In our tests on 21 metals, its reflectance near 633 nm missed the measured one by 4 percentage points in the median, but by 19 to 28 in copper, TiN and AuAl₂, and in an earlier test by 38 in VN."}, "notes": ["The spectrum is that of independent particles, without local fields or spin–orbit coupling. The free electrons' damping isn't calculated, but taken as 0.1 eV. The transitions between bands are smeared by 0.1 eV, and their lifetimes, which would smooth peaks and dips, are left out.", "A reflectance is a flat surface's at normal incidence, and the colour is that of its mirror reflection in daylight. They and ε are means over polarisations. The film is free-standing and has that mean ε, and the sunlight is AM1.5G. The sphere is far smaller than the wavelength, and a value for a range is a mean over photon energy. The dip is the lowest clear local minimum from 390 to 750 nm, and its place is only rough.", "These are the figures of the magnetic order that is given, and can change much with that order. The plasma energy and colour can be far off if the moments are false. Its magnetic order, with its orbitals, has less symmetry than the structure, and so adds to any difference between polarisations. Domains, or warmth, would average that part out.", "The lowest plasmon is taken as the first energy at which ε₁ rises through zero with an ε₂ under 2, or under 5 if that zero is sharp. The strongest peak of energy loss can lie far higher. Over 8 eV ε₁ often grazes zero, so the plasmon can be many eV wide, and another zero could have counted. Its energy hasn't been tested against measurement.", "The remaining notes are on the crystal's structure and ground state.", "r²SCAN puts the magnetic metals Cr, Fe and Co too low in energy beside many of their compounds, so one that has been made can seem unstable, most of all where that element is among its competing phases.", "r²SCAN can give a metal moments that are too large, or that the real one lacks, and can choose the wrong order."], "caution": "The crystal's structure or ground state is in some doubt; see the notes after the results.", "structure": {"cell": {"a": 6.335}, "sites": [["Ta", "4a", 0, 0, 0], ["Nb", "4b", 0.5, 0.5, 0.5], ["Mo", "4c", 0.25, 0.25, 0.25], ["Cr", "4d", 0.75, 0.75, 0.75]], "relaxed_in": "r²SCAN", "starting_structure": "a calculated one from the Alexandria database"}, "values": {"unscreened_plasma_energy_of_free_electrons_eV": 6.22, "lowest_plasmon_eV": 10.94, "interband_onset_eV": null, "reflectance_percent": {"450 nm": 55, "550 nm": 55, "633 nm": 54, "650 nm": 54}, "permittivity_at_633_nm": {"ε1": 3.6, "ε2": 23}, "dip_in_reflectance": {"wavelength_nm": 600, "reflectance_percent": 54}, "interband_ε2": {"0.5 eV": 53, "0.75 eV": 54, "1 eV": 43, "1.25 eV": 28, "1.5 eV": 23, "2 eV": 23, "3 eV": 23, "5 eV": 16}, "colour_CIELAB": {"L*": 79, "a*": -1, "b*": 0, "C*": 1}, "sunlight_absorbed_by_an_opaque_piece_percent": 37, "daylight_through_a_10_nm_film_percent": 17, "width_of_hyperbolic_range_eV": null, "absorption_of_a_small_sphere_in_water_um2_per_um3": {"400 to 700 nm": 10, "700 to 1350 nm": 4.7}, "mean_interband_ε2_from_800_to_2500_nm": 40}, "ground_state": {"method": "r²SCAN", "program": "dft", "energy_above_hull_meV_per_atom": 111, "magnetic_order": "antiferromagnetic"}, "notes_on_the_results": {"notes": ["The mean ε₁ first rises through zero at 1.73 eV, but with an ε₂ of 23 that is too damped to count as a plasmon. The lowest zero that is sharp, or has little loss, is the plasmon at 10.94 eV.", "The mean ε₂ of the transitions between bands is already over 1 at 0.3 eV, the lowest energy that is looked at, so no onset is given. A clear window, in which it stays under 1 just above the plasmon, is looked for only where the plasmon lies under 5 eV.", "The absorption of a small sphere of it in water has no strong, clear peak between 0.5 and 5 eV, but rises to 33 μm² per μm³ by 5 eV. The sphere's plasmon needs ε₁ near −3.5 and a small ε₂.", "From 2.44 eV to 2.74 eV, ε₁ is negative for one polarisation and positive for another, and that is the widest of several such stretches. But to count as hyperbolic it has to be larger in size than ε₂ in both, and no such range is 0.05 eV wide. Within that stretch it comes nearest at 2.56 eV, where ε is −2.2 + 25i along c and 3.2 + 25i along b.", "The order of its spins splits polarisations that the structure makes alike, so its contrast between polarisations and any hyperbolic range may owe something to that order, and aren't given as values.", "The remaining notes are on the crystal's structure and ground state.", "In its magnetic order, a distortion strains the crystal by up to 0.5%, which is averaged out in the structure that is given."]}, "run_times": {"this_property": ["r²SCAN single point with independent-particle optics (8 atoms, 720 k-points, 180-point k-mesh for the optics, 135 bands, k·p interpolation between the k-points, spin-polarised): 2.0 min on 4 vCPUs (AMD EPYC)."]}}